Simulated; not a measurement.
{"formula": "Al2CO", "space_group": "I-42d", "property": "large polarons", "method": {"name": "r²SCAN, by Fröhlich's model and Feynman's solution of it, from the band masses, the Born charges and the vibrations at Γ", "program": "dft", "known_error": "In our tests on six simple semiconductors and halides, the electrons' coupling lay within 20% of the value that follows from measurements in five (listed by Devreese, arXiv:cond-mat/0004497) and was half of it in CuCl (whose measured phonon we took from memory), and holes, edges of d or f bands and compounds of Pb, Bi or Po weren't tested."}, "notes": ["Masses are in electron masses, at the polar phonons' energy from each band edge, and α is the Fröhlich coupling. The model leaves out short-range forces, which can trap a carrier whatever its α.", "Here k is in the reciprocal vectors of the cell that is given.", "The remaining notes are on the crystal's structure and ground state.", "The gap in r²SCAN is typically 20 to 30% too narrow, by our tests."], "values": {"electron_frohlich_coupling": null, "electron_polaron_binding_meV": null, "electron_polaron_mass_m_e": null, "hole_frohlich_coupling": 1.57, "hole_polaron_binding_meV": 143, "hole_polaron_mass_m_e": 2.2, "mean_longitudinal_polar_phonon_meV": 89}, "structure": {"cell": {"a": 4.413, "c": 9.179}, "sites": [["Al", "8d", 0.2392, 0.25, 0.125], ["C", "4a", 0, 0, 0], ["O", "4b", 0, 0, 0.5]], "relaxed_in": "r²SCAN", "starting_structure": "a calculated one from the Alexandria database"}, "ground_state": {"method": "r²SCAN", "program": "dft", "energy_above_hull_meV_per_atom": 102, "magnetic_order": "none"}, "notes_on_the_results": {"notes": ["ε∞ is 5.07 and ε₀ is 10.7, and 1/ε∞ − 1/ε₀, as a mean over directions, is 0.104. The longitudinal polar modes that screen most lie between 65 and 116 meV.", "Electrons, at a point near k = (0, 0, 0.89): the conductivity mass is 0.41, and α uses ⟨√m⟩² = 0.44. Summed over the polar modes, α is 0.86, and with a mean phonon of 89 meV the length √(ħ/2mω) is 9.9 Å. The polaron is bound by 77.7 meV, and its mass is 0.48. By direction and band, the masses run from about 0.36 to 1.2 or more, so one mass stands for them only roughly. None of these numbers for the electrons counts as a value, since their band is so far from a parabola that the conductivity mass may be far too light.", "Holes, at a point near k = (0.33, 0.33, 0): the conductivity mass is 1.6, and α uses ⟨√m⟩² = 1.5. Summed over the polar modes, α is 1.57, and with a mean phonon of 89 meV the length √(ħ/2mω) is 5.4 Å. That is only a few atomic spacings, so the model's values are rough. The polaron is bound by 143 meV, and its mass is 2.2.", "Each band within 0.12 eV of an edge is calculated out to 0.4 Å⁻¹ from it, and interpolated smoothly between the calculated directions. The conductivity mass is from the carriers' mean squared speed in those bands, by Boltzmann's weights. Their kT is set to two fifths of the phonons' energy, so that a parabolic band's current would be carried at that energy.", "For the coupling and the range of masses, a band is taken as a parabola in each direction, which understates α and the polaron's mass where it flattens further out. Where it doesn't reach the phonons' energy, the parabola is fitted where it comes nearest to that, and is rough. In the coupling, a split-off band counts by its Boltzmann factor at 300 K, or is left out if it's over 0.04 eV away and flat in some direction. A polaron's mass is the conductivity mass times the factor that Feynman's whole solution gives for the ellipsoid that best fits its band.", "The remaining notes are on the crystal's structure and ground state.", "Another structure of this formula, one from the Materials Project in space group Pna2_1, lies 20 meV per atom below the crystal."]}, "run_times": {"this_property": ["r²SCAN DFPT Γ-point phonons, permittivity and Born charges with their ground state (8 atoms, 144 k-points, further k-points of its own for the field's response): 8 s on 16 vCPUs (Intel Xeon).", "r²SCAN single point with band energies, 4 runs (8 atoms, 5×5×5 k-mesh): from 5 s (bands at 1 k-point) to 10 s (bands at 92 k-points) on 4 vCPUs (Intel Xeon), summing to 26 s.", "Together these used 3.9 vCPU-minutes."]}}